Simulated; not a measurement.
{"series": "The ions of MnCpX, in the gas", "what_changes": "the ligand X", "about": "These values are gathered from the members' own records, and the series may have further members that aren't given here. A pair of members is compared in the methods that have both. The methods disagree on it if two put it in opposite orders, each by more than any stated margin, and it's otherwise too close to tell if one is within that margin. Signs are counted likewise. A percentage is null where the mean size is within the margin. Agreement between methods doesn't show that they're right.", "quantities": [{"quantity": "the vertical ionisation energy, in eV", "methods_and_checks": ["Single points in PySCF, in a triple-zeta basis with diffuse functions (quadruple zeta for CCSD(T)), on ωB97X-D3(BJ) structures, with a shared spin–orbit shift and, unless the value is vertical, zero-point energy. A member may never have been made. The check that follows covers only the members that are marked as within it. On 24 measured vertical ionisation energies of transition metals' compounds (d⁰ and d¹⁰ halides and oxides, metallocenes and two carbonyls), ωB97M-V is off by a mean of 0.22 eV (2.3%), which passes the limit of 5% that was set beforehand, as do its trends."], "members": [{"member": "MnCp2 (X = Cp)", "note": "It's within the check. ωB97M-V's vertical ionisation energy is 0.64 eV (9%) below the measured value that our check had for this molecule. Either may be at fault. The methods disagree on the spin of MnCp2: the sextet is lower in PBE0-D3(BJ) and B2GP-PLYP-D3(BJ), by up to 0.29 eV. The relaxed MnCp2 is taken as the doublet in every method. Its own record has more doubts.", "ωB97M-V": 6.27, "PBE0-D3(BJ)": 5.9, "r²SCAN-D4": 5.8, "B2GP-PLYP-D3(BJ)": 5.78}, {"member": "MnCpF (X = F)", "note": "In ωB97M-V, MnCpF⁺ at the neutral's structure is a mixture of spins (⟨S²⟩ is 6.58, against 6.00 for a pure quintet), and no energy is corrected for that.", "ωB97M-V": 8.44, "PBE0-D3(BJ)": 8.36, "r²SCAN-D4": 8.12, "B2GP-PLYP-D3(BJ)": 8.61, "CCSD(T)": 8.57}, {"member": "MnCp(NH2) (X = NH2, amido)", "note": "In the reference determinant of CCSD(T), MnCp(NH2)⁺ at the neutral's structure is a mixture of spins (⟨S²⟩ is 6.70, against 6.00 for a pure quintet), which makes CCSD(T) and B2GP-PLYP-D3(BJ) less sure.", "ωB97M-V": 7.47, "PBE0-D3(BJ)": 7.16, "r²SCAN-D4": 6.89, "B2GP-PLYP-D3(BJ)": 7.54, "CCSD(T)": 7.47}, {"member": "MnCp(OH) (X = OH, hydroxo)", "note": "In ωB97M-V, MnCp(OH)⁺ at the neutral's structure is a mixture of spins (⟨S²⟩ is 6.50, against 6.00 for a pure quintet), and no energy is corrected for that.", "ωB97M-V": 8.01, "PBE0-D3(BJ)": 7.84, "r²SCAN-D4": 7.55, "B2GP-PLYP-D3(BJ)": 8.17, "CCSD(T)": 8.1}], "agreement": {"margin": 0.05, "all methods": {"on_each_member's_sign": {"agree": 4, "disagree": 0}, "on_each_pair's_order": {"agree": 6, "disagree": 0}}, "PBE0-D3(BJ) against ωB97M-V": {"on_each_member's_sign": {"agree": 4, "disagree": 0}, "on_each_pair's_order": {"agree": 6, "disagree": 0}, "mean_difference": -0.232, "mean_absolute_difference_as_percent_of_the_mean_size": 3.1, "mean_absolute_difference_in_changes_between_members_as_percent_of_their_mean_size": 14.3}, "r²SCAN-D4 against ωB97M-V": {"on_each_member's_sign": {"agree": 4, "disagree": 0}, "on_each_pair's_order": {"agree": 6, "disagree": 0}, "mean_difference": -0.458, "mean_absolute_difference_as_percent_of_the_mean_size": 6.1, "mean_absolute_difference_in_changes_between_members_as_percent_of_their_mean_size": 11.2}, "B2GP-PLYP-D3(BJ) against ωB97M-V": {"on_each_member's_sign": {"agree": 4, "disagree": 0}, "on_each_pair's_order": {"agree": 6, "disagree": 0}, "mean_difference": -0.0225, "mean_absolute_difference_as_percent_of_the_mean_size": 2.9, "mean_absolute_difference_in_changes_between_members_as_percent_of_their_mean_size": 29.4}, "CCSD(T) against ωB97M-V": {"on_each_member's_sign": {"agree": 3, "disagree": 0}, "on_each_pair's_order": {"agree": 3, "disagree": 0}, "mean_difference": 0.0733, "mean_absolute_difference_as_percent_of_the_mean_size": 0.9, "mean_absolute_difference_in_changes_between_members_as_percent_of_their_mean_size": 13.4}}}, {"quantity": "the adiabatic ionisation energy, in eV", "methods_and_checks": ["Single points in PySCF, in a triple-zeta basis with diffuse functions (quadruple zeta for CCSD(T)), on ωB97X-D3(BJ) structures, with a shared spin–orbit shift and, unless the value is vertical, zero-point energy. A member may never have been made. Each ion has the lowest form that any start reached. Other isomers weren't searched for, and may lie lower. The check that follows covers only the members that are marked as within it. On 23 measured adiabatic ionisation energies of transition metals' compounds (small oxides, carbonyls, Cp compounds and three monofluorides), ωB97M-V is off by a mean of 0.22 eV (2.9%), which passes the limit of 5% that was set beforehand, as do its trends."], "members": [{"member": "MnCp2 (X = Cp)", "note": "It's within the check. The methods disagree on the spin of MnCp2: the sextet is lower in PBE0-D3(BJ) and B2GP-PLYP-D3(BJ), by up to 0.29 eV. The relaxed MnCp2 is taken as the doublet in every method.", "ωB97M-V": 6.28, "PBE0-D3(BJ)": 5.92, "r²SCAN-D4": 5.81, "B2GP-PLYP-D3(BJ)": 5.79, "CCSD(T)": 6.1}, {"member": "MnCpF (X = F)", "note": "In the reference determinant of CCSD(T), MnCpF⁺ is a mixture of spins (⟨S²⟩ is 6.61, against 6.00 for a pure quintet), which makes CCSD(T) and B2GP-PLYP-D3(BJ) less sure.", "ωB97M-V": 8.21, "PBE0-D3(BJ)": 8.12, "r²SCAN-D4": 7.84, "B2GP-PLYP-D3(BJ)": 8.43, "CCSD(T)": 8.32}, {"member": "MnCp(NH2) (X = NH2, amido)", "note": "In the reference determinant of CCSD(T), MnCp(NH2)⁺ is a mixture of spins (⟨S²⟩ is 6.53, against 6.00 for a pure quintet), which makes CCSD(T) and B2GP-PLYP-D3(BJ) less sure.", "ωB97M-V": 7.3, "PBE0-D3(BJ)": 7.04, "r²SCAN-D4": 6.75, "B2GP-PLYP-D3(BJ)": 7.4, "CCSD(T)": 7.26}, {"member": "MnCp(OH) (X = OH, hydroxo)", "note": "In the reference determinant of B2GP-PLYP-D3(BJ), MnCp(OH)⁺ is a mixture of spins (⟨S²⟩ is 6.64, against 6.00 for a pure quintet), which makes B2GP-PLYP-D3(BJ) less sure.", "ωB97M-V": 7.77, "PBE0-D3(BJ)": 7.63, "r²SCAN-D4": 7.34, "B2GP-PLYP-D3(BJ)": 7.98, "CCSD(T)": 7.84}], "agreement": {"margin": 0.05, "all methods": {"on_each_member's_sign": {"agree": 4, "disagree": 0}, "on_each_pair's_order": {"agree": 6, "disagree": 0}}, "PBE0-D3(BJ) against ωB97M-V": {"on_each_member's_sign": {"agree": 4, "disagree": 0}, "on_each_pair's_order": {"agree": 6, "disagree": 0}, "mean_difference": -0.213, "mean_absolute_difference_as_percent_of_the_mean_size": 2.9, "mean_absolute_difference_in_changes_between_members_as_percent_of_their_mean_size": 14.9}, "r²SCAN-D4 against ωB97M-V": {"on_each_member's_sign": {"agree": 4, "disagree": 0}, "on_each_pair's_order": {"agree": 6, "disagree": 0}, "mean_difference": -0.455, "mean_absolute_difference_as_percent_of_the_mean_size": 6.2, "mean_absolute_difference_in_changes_between_members_as_percent_of_their_mean_size": 9.3}, "B2GP-PLYP-D3(BJ) against ωB97M-V": {"on_each_member's_sign": {"agree": 4, "disagree": 0}, "on_each_pair's_order": {"agree": 6, "disagree": 0}, "mean_difference": 0.01, "mean_absolute_difference_as_percent_of_the_mean_size": 3.5, "mean_absolute_difference_in_changes_between_members_as_percent_of_their_mean_size": 35.8}, "CCSD(T) against ωB97M-V": {"on_each_member's_sign": {"agree": 4, "disagree": 0}, "on_each_pair's_order": {"agree": 6, "disagree": 0}, "mean_difference": -0.01, "mean_absolute_difference_as_percent_of_the_mean_size": 1.4, "mean_absolute_difference_in_changes_between_members_as_percent_of_their_mean_size": 15.7}}}, {"quantity": "the adiabatic electron affinity, in eV", "methods_and_checks": ["Single points in PySCF, in a triple-zeta basis with diffuse functions (quadruple zeta for CCSD(T)), on ωB97X-D3(BJ) structures, with a shared spin–orbit shift and, unless the value is vertical, zero-point energy. A member may never have been made. Each ion has the lowest form that any start reached. Other isomers weren't searched for, and may lie lower. The check that follows covers only the members that are marked as within it. On 36 measured adiabatic electron affinities of transition metals' compounds (mostly oxides and carbonyls, with only two halides), ωB97M-V is off by a mean of 0.20 eV (9.8%), which passes the limit of 12% that was set beforehand, as do its trends."], "members": [{"member": "MnCp2 (X = Cp)", "note": "The methods disagree on the spin of MnCp2: the sextet is lower in PBE0-D3(BJ) and B2GP-PLYP-D3(BJ), by up to 0.29 eV. The relaxed MnCp2 is taken as the doublet in every method. ωB97M-V is 0.59 eV from CCSD(T) for this value, so the main value is unsure. Its own record has more doubts.", "ωB97M-V": 0.33, "PBE0-D3(BJ)": 0.42, "r²SCAN-D4": 0.72, "B2GP-PLYP-D3(BJ)": 1.32, "CCSD(T)": 0.92}, {"member": "MnCpF (X = F)", "note": "The methods disagree on the spin of MnCpF⁻: the quintet is lower in ωB97M-V, by up to 0.31 eV. The relaxed MnCpF⁻ is taken as the septet in every method. In ωB97M-V the relaxed MnCpF⁻ is 0.19 eV higher than at the neutral's structure, so it isn't that method's lowest form.", "ωB97M-V": 0.15, "PBE0-D3(BJ)": 0.27, "r²SCAN-D4": 0.33, "B2GP-PLYP-D3(BJ)": 0.28, "CCSD(T)": 0.28}, {"member": "MnCp(NH2) (X = NH2, amido)", "note": "In the reference determinant of CCSD(T), MnCp(NH2)⁻ is a mixture of spins (⟨S²⟩ is 6.74, against 6.00 for a pure quintet), which makes CCSD(T) and B2GP-PLYP-D3(BJ) less sure.", "ωB97M-V": 0.25, "PBE0-D3(BJ)": 0.13, "r²SCAN-D4": 0.19, "B2GP-PLYP-D3(BJ)": 0.04, "CCSD(T)": 0.14}, {"member": "MnCp(OH) (X = OH, hydroxo)", "note": "In the reference determinant of CCSD(T), MnCp(OH)⁻ is a mixture of spins (⟨S²⟩ is 6.74, against 6.00 for a pure quintet), which makes CCSD(T) and B2GP-PLYP-D3(BJ) less sure.", "ωB97M-V": 0.39, "PBE0-D3(BJ)": 0.27, "r²SCAN-D4": 0.31, "B2GP-PLYP-D3(BJ)": 0.21, "CCSD(T)": 0.26}], "agreement": {"margin": 0.05, "all methods": {"on_each_member's_sign": {"agree": 3, "disagree": 0, "too_close_to_tell": 1}, "on_each_pair's_order": {"agree": 3, "disagree": 3}}, "PBE0-D3(BJ) against ωB97M-V": {"on_each_member's_sign": {"agree": 4, "disagree": 0}, "on_each_pair's_order": {"agree": 3, "disagree": 2, "too_close_to_tell": 1}, "mean_difference": -0.0075, "mean_absolute_difference_as_percent_of_the_mean_size": 40.2, "mean_absolute_difference_in_changes_between_members_as_percent_of_their_mean_size": 116.2}, "r²SCAN-D4 against ωB97M-V": {"on_each_member's_sign": {"agree": 4, "disagree": 0}, "on_each_pair's_order": {"agree": 3, "disagree": 2, "too_close_to_tell": 1}, "mean_difference": 0.107, "mean_absolute_difference_as_percent_of_the_mean_size": 63.4, "mean_absolute_difference_in_changes_between_members_as_percent_of_their_mean_size": 206.2}, "B2GP-PLYP-D3(BJ) against ωB97M-V": {"on_each_member's_sign": {"agree": 3, "disagree": 0, "too_close_to_tell": 1}, "on_each_pair's_order": {"agree": 3, "disagree": 3}, "mean_difference": 0.182, "mean_absolute_difference_as_percent_of_the_mean_size": 134.8, "mean_absolute_difference_in_changes_between_members_as_percent_of_their_mean_size": 488.8}, "CCSD(T) against ωB97M-V": {"on_each_member's_sign": {"agree": 4, "disagree": 0}, "on_each_pair's_order": {"agree": 3, "disagree": 2, "too_close_to_tell": 1}, "mean_difference": 0.12, "mean_absolute_difference_as_percent_of_the_mean_size": 85.7, "mean_absolute_difference_in_changes_between_members_as_percent_of_their_mean_size": 300.0}}}, {"quantity": "the peak of the total cross section for ionisation by electrons, in Å²", "methods_and_checks": ["The binary-encounter-Bethe (BEB) model, on PySCF's Hartree–Fock orbitals with its threshold moved to DFT's ionisation energy, or on G₀W₀'s levels from ωB97X-D3(BJ). Both have core potentials beyond Ne. On 1 measured peak cross section of a transition metal's compound, BEB on Hartree–Fock's levels is off by 0.30 Å² (2.0%), but that is too few to judge."], "members": [{"member": "MnCp2 (X = Cp)", "note": "The methods disagree on the spin of MnCp2: the sextet is lower in PBE0-D3(BJ) and B2GP-PLYP-D3(BJ), by up to 0.29 eV. The relaxed MnCp2 is taken as the doublet in every method.", "BEB on Hartree–Fock's levels": 24.7, "BEB on G₀W₀'s levels": 29.3}, {"member": "MnCpF (X = F)", "BEB on Hartree–Fock's levels": 14.1, "BEB on G₀W₀'s levels": 16.0}, {"member": "MnCp(NH2) (X = NH2, amido)", "BEB on Hartree–Fock's levels": 16.6, "BEB on G₀W₀'s levels": 18.9}, {"member": "MnCp(OH) (X = OH, hydroxo)", "BEB on Hartree–Fock's levels": 15.5, "BEB on G₀W₀'s levels": 17.6}], "agreement": {"BEB on G₀W₀'s levels against BEB on Hartree–Fock's levels": {"on_each_member's_sign": {"agree": 4, "disagree": 0}, "on_each_pair's_order": {"agree": 6, "disagree": 0}, "mean_difference": 2.73, "mean_absolute_difference_as_percent_of_the_mean_size": 15.4, "mean_absolute_difference_in_changes_between_members_as_percent_of_their_mean_size": 25.2}}}, {"quantity": "the mean static electronic polarisability, in Å³", "methods_and_checks": ["ωB97M-V without its VV10 term, in PySCF, with all electrons in x2c-TZVPPall and diffuse functions. The polarisability is the electronic part alone, from the dipole in small static fields. The check that follows covers only the members that are marked as within it. On 16 measured polarisabilities (of hydrides, halides, three metallocenes and OsO4), ωB97M-V is off by a mean of 0.31 Å³ (3.6%), which passes the limit of 6% that was set beforehand, as do its trends."], "members": [{"member": "MnCp2 (X = Cp)", "note": "The methods disagree on the spin of MnCp2: the sextet is lower in PBE0-D3(BJ) and B2GP-PLYP-D3(BJ), by up to 0.29 eV. The relaxed MnCp2 is taken as the doublet in every method.", "ωB97M-V": 18.4}, {"member": "MnCpF (X = F)", "ωB97M-V": 11.3}, {"member": "MnCp(NH2) (X = NH2, amido)", "ωB97M-V": 13.5}, {"member": "MnCp(OH) (X = OH, hydroxo)", "ωB97M-V": 12.5}]}]}